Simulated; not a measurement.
{"formula": "Nb3V8Ru", "space_group": "R3m", "property": "optical response and colour of a metal", "method": {"name": "r²SCAN", "program": "dft", "known_error": "In our tests on 21 metals, its reflectance near 633 nm missed the measured one by 4 percentage points in the median, but by 19 to 28 in copper, TiN and AuAl₂, and in an earlier test by 38 in VN."}, "notes": ["The spectrum is that of independent particles, without local fields or spin–orbit coupling. The free electrons' damping isn't calculated, but taken as 0.1 eV. The transitions between bands are smeared by 0.1 eV, and their lifetimes, which would smooth peaks and dips, are left out.", "A reflectance is a flat surface's at normal incidence, and the colour is that of its mirror reflection in daylight. They and ε are means over polarisations. The film is free-standing and has that mean ε, and the sunlight is AM1.5G. The sphere is far smaller than the wavelength, and a value for a range is a mean over photon energy.", "The lowest plasmon is taken as the first energy at which ε₁ rises through zero with an ε₂ under 2, or under 5 if that zero is sharp. The strongest peak of energy loss can lie far higher. Over 8 eV ε₁ often grazes zero, so the plasmon can be many eV wide, and another zero could have counted. Its energy hasn't been tested against measurement."], "values": {"unscreened_plasma_energy_of_free_electrons_eV": 3.56, "polarisation_of_plasmon_and_onset": "none, as they are those of the mean ε", "lowest_plasmon_eV": 10.11, "interband_onset_eV": null, "reflectance_percent": {"450 nm": 57, "550 nm": 62, "633 nm": 64, "650 nm": 64}, "permittivity_at_633_nm": {"ε1": -1.2, "ε2": 37}, "interband_ε2": {"0.5 eV": 56, "0.75 eV": 62, "1 eV": 55, "1.25 eV": 48, "1.5 eV": 45, "2 eV": 36, "3 eV": 20, "5 eV": 13}, "plasmonic_quality_−ε1/ε2_at_633_nm": 0.03, "colour_CIELAB": {"L*": 83, "a*": -1, "b*": 5, "C*": 5}, "sunlight_absorbed_by_an_opaque_piece_percent": 37, "daylight_through_a_10_nm_film_percent": 13, "width_of_hyperbolic_range_eV": 0.0, "absorption_of_a_small_sphere_in_water_um2_per_um3": {"400 to 700 nm": 10, "700 to 1350 nm": 2.9}, "mean_interband_ε2_from_800_to_2500_nm": 54}, "structure": {"cell": {"a": 5.005, "c": 24.343}, "sites": [["Nb", "3a", 0, 0, 0], ["Nb", "3a", 0, 0, 0.1252], ["Nb", "3a", 0, 0, 0.5004], ["V", "3a", 0, 0, 0.312], ["V", "3a", 0, 0, 0.8136], ["V", "9b", 0.1671, 0.8329, 0.3944], ["V", "9b", 0.1664, 0.8336, 0.8975], ["Ru", "3a", 0, 0, 0.625]], "relaxed_in": "r²SCAN", "starting_structure": "a calculated one from the Alexandria database"}, "ground_state": {"method": "r²SCAN", "program": "dft", "energy_above_hull_meV_per_atom": 91, "magnetic_order": "none"}, "notes_on_the_results": {"notes": ["The free electrons' plasma energy is 3.56 eV (3.6 across c and 3.5 along c). The mean ε₁ first rises through zero at 0.43 eV, but with an ε₂ of 69 that is too damped to count as a plasmon. The lowest zero that is sharp, or has little loss, is the plasmon at 10.11 eV.", "Up to 8 eV, the mean ε₂ of the transitions between bands has a local peak of 62 at 0.7 eV. It is already over 1 at 0.3 eV, the lowest energy that is looked at, so no onset is given. A clear window, in which it stays under 1 just above the plasmon, is looked for only where the plasmon lies under 5 eV.", "The absorption of a small sphere of it in water has no strong, clear peak between 0.5 and 5 eV, but rises to 29 μm² per μm³ by 5 eV. The sphere's plasmon needs ε₁ near −3.5 and a small ε₂.", "From 3.17 eV to 3.28 eV, ε₁ is negative for one polarisation and positive for another, and that is the widest of several such stretches. But to count as hyperbolic it has to be larger in size than ε₂ in both, and no such range is 0.05 eV wide. Within that stretch it comes nearest at 3.23 eV, where ε is 0.54 + 19i across c and −0.59 + 19i along c."]}, "run_times": {"this_property": ["r²SCAN single point with independent-particle optics (12 atoms, 392 k-points, 197 bands, k·p interpolation between the k-points): 5.8 min on 4 vCPUs (Intel Xeon)."]}}